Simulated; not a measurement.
{"formula": "CrHBr4", "space_group": "C2/c", "property": "band gap", "method": {"name": "HSE06, without phonons or spin–orbit coupling", "program": "dft", "known_error": "In our tests on 44 magnetic insulators of 3d metals, HSE06 missed the measured gap, mostly an edge of absorption, by 0.7 eV on average, and was usually too wide."}, "notes": ["The least direct gap is taken within one spin.", "Excitations within a partly filled d shell can absorb light far below this gap.", "Coordinates of k are in the reciprocal axes of the conventional cell.", "The remaining notes are on the crystal's structure and ground state.", "r²SCAN+U+rVV10 can choose the wrong magnetic order, or give one to a crystal that really has none."], "caution": "The crystal's structure or ground state is in some doubt; see the notes after the results.", "structure": {"cell": {"a": 5.967, "b": 17.677, "c": 6.39, "beta": 93.62}, "sites": [["Cr", "4e", 0, 0.0508, 0.25], ["H", "4e", 0, 0.6457, 0.25], ["Br", "8f", 0.2337, 0.0498, 0.5886], ["Br", "8f", 0.2471, 0.1529, 0.1117]], "relaxed_in": "r²SCAN+U+rVV10 (U = 1 eV on Cr)", "starting_structure": "a calculated one from the Alexandria database"}, "values": {"band_gap_eV": 2.96, "gap_type": "indirect, but nearly direct", "valence_top_at": "Γ", "conduction_bottom_at": "zone-boundary point k = (0, 1, 0)", "least_direct_gap_eV": 2.97, "least_direct_gap_at": "zone-boundary point k = (0, 1, 0)", "sizes_of_the_largest_moments_within_atomic_spheres_μB": {"Cr": 2.92}}, "ground_state": {"method": "r²SCAN+U+rVV10", "program": "dft", "energy_above_hull_meV_per_atom": 59, "band_gap_eV": 2.01, "magnetic_order": "ferromagnetic", "kind_of_order_is_decided_in_this_method": false}, "notes_on_the_results": {"notes": ["Both edges belong to the majority spin.", "The remaining notes are on the crystal's structure and ground state.", "The magnetic order is undecided, since the lowest states are too close to rank with confidence.", "The gap depends on the order: in r²SCAN+U+rVV10 and on the same k-points, another state, with opposed spins and no net moment, has a gap that is 0.22 eV wider."]}, "run_times": {"this_property": ["HSE06 single point with band energies (12 atoms, 36 k-points, bands at 8 k-points, spin-polarised): 47 s on 16 vCPUs (AMD EPYC)."]}}